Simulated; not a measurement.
{"formula": "FrLiCu2Cl4", "space_group": "I222", "property": "Bader charges", "method": {"name": "r²SCAN+rVV10, with Bader's analysis of the density", "program": "our DFT code", "known_error": "In our tests on over 100 crystals, our DFT code's and VASP's mean charges of an element differed by 0.01 e in the median, and by about 0.3 e at most, in perchlorates, where our DFT code's match a calculation with all the electrons."}, "notes": ["A Bader charge is not an oxidation state: in a salt it's usually smaller, and in an alloy it also counts how the atoms share the space.", "Our own script averages the atoms' charges, and gives any maximum of the density on a bond between two like atoms of a non-metal or metalloid to those atoms.", "The values leave out spin–orbit coupling.", "The remaining notes are on the crystal's structure and ground state.", "Nearly all the compounds of Fr from which the hull is built are copies of like elements' compounds, so a missing competing phase is likelier than usual.", "r²SCAN binds monovalent Cu in halides too weakly against divalent Cu and the metal, by 0.3 to 0.5 eV for each Cu atom in our tests against measurement. So it makes the real CuCl, CuBr and CuI unstable, and halides with less Cu too stable.", "r²SCAN+rVV10 puts Cu's and Ag's filled d levels too high, so such a compound's gap is typically 1 to 2 eV too narrow, and can close."], "structure": {"cell": {"a": 6.215, "b": 8.032, "c": 8.872}, "sites": [["Fr", "2a", 0, 0, 0], ["Li", "2c", 0, 0, 0.5], ["Cu", "4j", 0, 0.5, 0.1447], ["Cl", "8k", 0.2269, 0.1581, 0.3396]], "relaxed_in": "r²SCAN+rVV10", "starting_structure": "a guess, made by putting other elements into another crystal's structure, with its cell estimated from like compounds, by learned potentials and a fit to DFT's volumes"}, "values": {"mean_charges_e": {"Fr": 0.88, "Li": 0.9, "Cu": 0.53, "Cl": -0.71}, "mean_basin_volumes_Å3": {"Fr": 40.8, "Li": 3.6, "Cu": 18.6, "Cl": 32.9}}, "ground_state": {"method": "r²SCAN+rVV10", "program": "our DFT code", "energy_above_hull_meV_per_atom": 56, "magnetic_order": "none"}, "notes_on_the_results": {"notes": ["The basins leave out 4% of the cell, where the density is under 0.001 electrons per bohr³."]}, "run_times": {"this_property": ["Our DFT code, r²SCAN+rVV10 single point with Bader charges (8 atoms, 192 k-points): 65 s on 4 vCPUs (Intel Xeon)."]}}